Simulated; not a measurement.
{"formula": "Cs3AlP2", "space_group": "P2_1/c", "property": "electric field gradients and quadrupole couplings", "method": {"name": "r²SCAN+rVV10", "program": "dft", "known_error": "In our tests on 74 crystals, 83 quadrupole couplings of various elements lay typically 10% from the measured ones, and within 25% four times in five, though small ones can be far off."}, "notes": ["The gradients are for atoms at rest. Vzz is the tensor's principal value of largest size. A coupling is the size of eQVzz/h, for the isotope's tabulated quadrupole moment Q (Stone, IAEA, INDC(NDS)-0833, 2021). A site's number counts its element's sites in the structure's order.", "The remaining notes are on the crystal's structure and ground state.", "The gap in r²SCAN+rVV10 is typically 20 to 30% too narrow, by our tests."], "caution": "Some of these results are doubtful; see the notes after them.", "values": {"sites": {"Cs1": {"Vzz_1e21_V_per_m2": -12.8, "asymmetry": 0.59, "isotope": "133Cs", "quadrupole_coupling_size_MHz": 1.07, "highest_NQR_line_MHz": 0.22}, "Cs2": {"Vzz_1e21_V_per_m2": -5.62, "asymmetry": 0.98, "isotope": "133Cs", "quadrupole_coupling_size_MHz": 0.466, "highest_NQR_line_MHz": 0.09}, "Cs3": {"Vzz_1e21_V_per_m2": -10.3, "asymmetry": 0.31, "isotope": "133Cs", "quadrupole_coupling_size_MHz": 0.856, "highest_NQR_line_MHz": 0.182}, "Cs4": {"Vzz_1e21_V_per_m2": 6.07, "asymmetry": 0.91, "isotope": "133Cs", "quadrupole_coupling_size_MHz": 0.504, "highest_NQR_line_MHz": 0.098}, "Cs5": {"Vzz_1e21_V_per_m2": -10.3, "asymmetry": 0.67, "isotope": "133Cs", "quadrupole_coupling_size_MHz": 0.856, "highest_NQR_line_MHz": 0.175}, "Cs6": {"Vzz_1e21_V_per_m2": 6.45, "asymmetry": 0.44, "isotope": "133Cs", "quadrupole_coupling_size_MHz": 0.535, "highest_NQR_line_MHz": 0.112}, "Al1": {"Vzz_1e21_V_per_m2": 5.84, "asymmetry": 0.45, "Vzz_axis": "at 89° to its shortest bond (to P)", "isotope": "27Al", "quadrupole_coupling_size_MHz": 20.7, "highest_NQR_line_MHz": 5.99}, "Al2": {"Vzz_1e21_V_per_m2": 5.86, "asymmetry": 0.42, "Vzz_axis": "at 89° to its shortest bond (to P)", "isotope": "27Al", "quadrupole_coupling_size_MHz": 20.8, "highest_NQR_line_MHz": 6.03}, "P1": {"Vzz_1e21_V_per_m2": -1.96, "asymmetry": 0.6}, "P2": {"Vzz_1e21_V_per_m2": -3.69, "asymmetry": 0.3}, "P3": {"Vzz_1e21_V_per_m2": -3.23, "asymmetry": 0.03}, "P4": {"Vzz_1e21_V_per_m2": -1.03, "asymmetry": 0.32}}}, "structure": {"cell": {"a": 11.157, "b": 8.613, "c": 18.896, "beta": 99.35}, "sites": [["Cs", "4e", 0.0827, 0.0531, 0.2463], ["Cs", "4e", 0.1522, 0.5184, 0.968], ["Cs", "4e", 0.2659, 0.0808, 0.922], ["Cs", "4e", 0.2901, 0.1224, 0.6623], ["Cs", "4e", 0.3593, 0.737, 0.2887], ["Cs", "4e", 0.3783, 0.5639, 0.6134], ["Al", "4e", 0.0445, 0.6131, 0.5539], ["Al", "4e", 0.4647, 0.0528, 0.4274], ["P", "4e", 0.0511, 0.1576, 0.0639], ["P", "4e", 0.1063, 0.7102, 0.1391], ["P", "4e", 0.404, 0.1373, 0.3139], ["P", "4e", 0.4929, 0.7048, 0.9687]], "relaxed_in": "r²SCAN+rVV10", "starting_structure": "a measured one from the Crystallography Open Database"}, "ground_state": {"method": "r²SCAN+rVV10", "program": "dft", "energy_above_hull_meV_per_atom": 1, "magnetic_order": "none"}, "notes_on_the_results": {"notes": ["By Löwdin's projections, Al1's p orbital along the axis of Vzz holds 0.55 electrons, and the two across it 0.66 each on average; Al2's p orbital along the axis of Vzz holds 0.53 electrons, and the two across it 0.65 each on average. These counts move charge from anions to cations, so they compare only between sites with like neighbours, and to about 0.03 electron. In our tests an imbalance of under 0.2 electron followed the gradient poorly.", "Where the asymmetry is near 1, Vzz's sign and axis say little.", "The remaining notes are on the crystal's structure and ground state.", "Learned potentials relaxed some other structures of this formula and put them higher, and DFT didn't calculate them, so one may still be lower."]}, "run_times": {"this_property": ["r²SCAN+rVV10 single point with electric field gradients (48 atoms, 24 k-points): 49 s on 16 vCPUs (AMD EPYC).", "r²SCAN+rVV10 single point (48 atoms, 24 k-points): 83 s on 16 vCPUs (AMD EPYC).", "Together these used 35 vCPU-minutes."]}}